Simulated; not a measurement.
{"formula": "Co3InSnS2", "space_group": "R-3m", "property": "point defect", "of": {"defect": "Br on S's site"}, "method": {"name": "r²SCAN supercell at one k-point, searched from several starting structures in PBEsol, corrected for its size, and set against HSE06's band edges", "program": "VASP 6.6.1, with our DFT code for the band edges and the permittivity, and pydefect 0.10.1 for the correction", "known_error": "Twenty donors' levels were 0.15 eV from measured ones on average, but the seven deeper than 0.1 eV were 0.4 off and the worst 1.4; formation energies were 0.5 eV off for Schottky and Frenkel pairs, nearly all in halides, and a like calculation of neutral oxygen vacancies was 0.8 eV off."}, "notes": ["Charges from +1 to −1 were calculated, in a supercell of 56 atoms whose images lie 10.5 Å apart. There, at one mean-value k-point, away from Γ, VASP relaxed nine defect structures with PBEsol, and then, with r²SCAN, the best at each charge that the defect held. A relaxation stops, often at its first step in the second functional, once it is predicted to gain under 4 meV more in the first or 8 meV in the second, and that gain is counted. One that runs out of steps may have up to 50 meV left. The size correction (after Kumagai and Oba) uses a static permittivity of 51 to 52 by axis.", "Br₂ is taken as no richer than at 1000 K and 1 bar, and all else is at 0 K.", "Only the nearest neighbours are listed, so longer bonds may be left out. HSE06 may make the gap of a non-magnetic compound of Co far too wide, as it does pyrite's by over 1 eV, so levels may lie nearer one edge or both than is given. The edges' error also passes into the formation energies of charged states, and of those with a shallow or localised carrier.", "The remaining notes are on the crystal's structure and ground state.", "r²SCAN puts the magnetic metals Cr, Fe and Co too low in energy beside many of their compounds, so this crystal's energy above the hull may be too high."], "caution": "Some of these results are doubtful; see the notes after them.", "values": {"host_band_gap_eV": 0.72, "stable_charges": [1, 0], "transition_levels": [{"charges": "+1/0", "above_valence_band_eV": 0.71, "below_conduction_band_eV": 0.01, "kind": "shallow donor"}], "formation_energy_with_fermi_level_at_valence_band_top_eV": {"+1": 1.24, "0": 1.95}, "formation_energy_with_fermi_level_in_mid_gap_eV": 1.6, "growth_for_these_energies": {"favours_the_defect": "most", "chemical_potentials_from_elements_at_0_K_eV": {"Br": -1.22, "S": -1.02}, "in_equilibrium_with": ["the phases into which the crystal would decompose, in its place", "elemental Co", "solid CoS from our own calculations", "solid Co₂Sn₃S₃ from Alexandria", "solid SnBr₂ from the Materials Project"]}}, "structure": {"cell": {"a": 5.252, "c": 13.528}, "sites": [["Co", "9d", 0.5, 0, 0.5], ["In", "3a", 0, 0, 0], ["Sn", "3b", 0, 0, 0.5], ["S", "6c", 0, 0, 0.279]], "relaxed_in": "r²SCAN", "starting_structure": "a calculated one from the Materials Project"}, "ground_state": {"method": "r²SCAN", "program": "our DFT code", "energy_above_hull_meV_per_atom": 34, "magnetic_order": "none"}, "notes_on_the_results": {"notes": ["Aligned by the mean electrostatic potential, HSE06's valence-band top lies 0.36 eV below r²SCAN's, and its conduction-band bottom 0.12 eV above r²SCAN's, whose gap is 0.24 eV with the supercell's settings. These values leave out spin–orbit coupling, which hardly changes the ground state's gap. Unless it is said below, a deep level stays put while those edges move, so its depth changes by that edge's shift.", "The level (+1/0) is shallow: no deeper state of its electron was found by a search that began in PBEsol, and a hydrogen-like model with a calculated band mass of 2 free-electron masses binds it by roughly 0.01 eV.", "At a charge of +1, it has 3 Co at 2.31 Å, where S had 3 Co at 2.15 Å.", "These energies put the crystal 34 meV per atom above its competing phases of other formulas, so it is taken as level with them, which narrows the chemical potentials' range or fixes them.", "This method can miss carriers that trap themselves on low-spin Co in its oxides, so it may miss one on Co here, and a shallow level may in truth be deep. At a charge of −1 the extra electrons spread widely from each of the search's usual starting structures that settled in PBEsol, whose conduction band lies too low. A DX centre isn't ruled out.", "The remaining notes are on the crystal's structure and ground state.", "In r²SCAN, a gap as narrow as this crystal's is often half the real one, or less."]}, "run_times": {"this_property": ["Our DFT code, r²SCAN single point (7 atoms, 108 k-points): 7 s on 4 vCPUs (AMD EPYC).", "Our DFT code, HSE06 single point with band energies, 2 runs (7 atoms, 5×5×5 k-mesh): 35 s (bands at 3 k-points) and 49 s (bands at 5 k-points) on 16 vCPUs (AMD EPYC).", "Our DFT code, HSE06 single point (7 atoms, 5×5×5 k-mesh): 21 s on 16 vCPUs (AMD EPYC).", "Our DFT code, r²SCAN single point with band energies (7 atoms, 6×6×6 k-mesh, bands at 4 k-points): 7 s on 4 vCPUs (AMD EPYC).", "Our DFT code, r²SCAN DFPT Γ-point phonons, permittivity and Born charges with their ground state (7 atoms, 7×7×7 k-mesh, further k-points of its own for the field's response): 45 s on 16 vCPUs (AMD EPYC).", "pydefect, finite-size charge corrections, 8 runs: 2 to 3 s each on 4 vCPUs (Intel Xeon), summing to 17 s.", "Its runs, timed or not, include those on the perfect crystal, and any on an element, but not those behind its hull of competing phases."]}}